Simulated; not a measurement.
{"property": "capture of carriers at a defect's level", "host": "bixbyite Sc₂O₃", "formula": "Sc2O3", "space_group": "Ia-3", "defect": "N on a site of O", "symbol": "N_O", "level": "(0/-1)", "series": ["Capture at the levels of N_O in bixbyite Sc₂O₃", "Capture at the (0/-1) level of N_O in bixbyite Sc₂O₃, alone and with a neighbouring defect", "Capture at the (0/-1) level of defects on a site of O in bixbyite Sc₂O₃", "Capture at the (0/-1) level of N on an anion's site, in several hosts"], "method": "Every value is calculated by DFT, and not measured, in our plane-wave PAW DFT code. Each is under its method's name: the screened hybrid HSE06; DD-r²SCAN, which is r²SCAN with a share of 1/ε∞ = 0.235 of unscreened exact exchange; the middle-range hybrid HISS; or plain r²SCAN, whose gap is too narrow. The cell has 160 sites, on r²SCAN's lattice, with one mean-value k-point and smooth cutoffs centred on 510 eV (HSE06 and HISS) and 540 eV (DD-r²SCAN and r²SCAN). Each charge's start came from a search of many sites, shapes and spins in r²SCAN and HSE06, on an earlier build. HSE06 relaxed those starts. To find two states that a downhill path joins, one charge's structure is then given the other charge and relaxed. Each method relaxed both states at those spins, and followed each along the line through the minima, with closed shells kept unpolarised. Lower electronic states were searched for at both minima's structures, and not at the other points. The points take a looser SCF tolerance than the default, which moved a test's energy by under 0.2 meV. Where the carrier leaves its orbital on the defect, the difference of the two curves is extended as a straight line. Levels have Kumagai and Oba's correction (Phys. Rev. B 89, 195205), and count from that method's own band edges. The ions beyond the cell are added, as a second vibration that a point charge displaces, to the relaxation energies, Huang–Rhys factors, light, barriers and cross-sections. Cross-sections follow Alkauskas, Yan and Van de Walle (Phys. Rev. B 90, 075202), on each method's anharmonic curves. All take HSE06's electron–phonon coupling with the bands within 26 meV of the edge, uncorrected for the cell's charge, and a point charge's Sommerfeld factor at HSE06's harmonic mean mass. That analysis is by our own code. There is no spin–orbit coupling, dispersion term, vibrational entropy or narrowing of the gap by vibrations.", "lab_check": {"result": "This kind missed most of the marks that were set before it was compared with measurements. Only its levels passed. The figures are HSE06's, mostly for Si, Ge and GaN, and no gate oxide or silicon nitride was checked.", "levels": "Passed in HSE06 and DD-r²SCAN, and missed in the other two. 55 of 57 were found, and missed by 0.13 eV on average (10% of the gap), and by up to 0.67. DD-r²SCAN's missed by 0.13, HISS's by 0.18 and r²SCAN's by 0.28. Differences within a host missed by 0.14 eV, which is 90% of their mean size, though those over 0.2 eV had the right sign in 93% of pairs. The only three in oxides (Ga₂O₃ and ZnO) were all about 0.4 eV too shallow (34 to 71% of their depth). HSE06's gaps of GaN and AlN are 8% too narrow, and the other hybrids' 5 to 16% too wide. Oxides' gaps may be further off.", "relaxation_energies": "Missed. 20 were too large by 0.17 eV on average (53% of the measured mean), as an offset and not a factor, and the other hybrids' were larger still. In GaN about 0.07 eV of that comes from how the measured ones are defined. Changes within a host were good to 28%, and those over 0.1 eV had the right sign in 96% of pairs. Ten phonon energies were 37% too low, largely as they leave out the ions beyond the cell.", "light": "Missed. All 16 energies were too low, by 0.45 eV on average (17%; DD-r²SCAN's missed by 12% and HISS's by 11%) and by up to 1.3 in ZnO, though changes over 0.2 eV within a host all had the right sign. Ten widths in GaN were within 11% on average, but their order was unreliable.", "cross_sections": "Missed badly. 30 of 44 got a value. The 16 that release under three times their relaxation energy were off by a median factor of 10, and by up to 10⁵. The other 14 were off by a median factor of about 6,000, and by up to 10¹⁰ or more, nearly all too low, as were all 7 at attractive centres.", "barriers": "Missed. The cross-sections' own had a value for only 11, which missed by 0.02 eV on average, or as much as their size. Of the 16 classical barriers on the curves, 8 were under 0.1 eV, and the rest were 0.12 to 2.3 eV. So a high barrier or a small cross-section here doesn't show that the real capture is slow."}, "known_error": "A random sample, of 69 levels of 25 defects, was repeated in HSE06 in a cell about twice as large, at one k-point. In gaps over 2 eV the levels moved by 0.3% of the gap on average, the relaxation energies by 1.5% of their mean and the barriers by 5% of theirs. In narrower gaps those were 1.3%, 7% and 27%, the last mostly in a few cases. Cross-sections typically moved under twofold, but at worst by over 10⁵ (in Ge). By the later, fuller set of those repeats, about one in nine distances between the minima, and one in seven Huang–Rhys factors, moved by 10% or more. Searching 26 crossings in all coordinates changed their barriers by about 20% of their mean, and lowered 5 by over 0.1 eV. In a small cell, VASP's HSE06 repeated 172 sums of the two relaxation energies to 0.3% of their mean in the wider gaps, and to 0.5% in the narrower. In one more it ended in another electronic state, and was 55% higher. A barrier that rests on an extended curve is rough. Searching 61 defects again, with three times the random moves, found a lower state at 7 of their 183 stable charges (4%).", "definitions": "Q is the mass-weighted distance along the straight line from the higher charge's minimum (x = 0) to the lower's (x = 1). A charge's relaxation energy is its energy at the other's structure above its own minimum. Its phonon energy is from the cell's curvature along Q about that minimum, and its Huang–Rhys factor counts the phonons in its relaxation. A barrier on the curves is the least classical energy at which the two states meet, with the carrier at its band's edge. Tunnelling or a crossing off the line can make a real activation energy far lower, and a repulsive centre's field adds to it. Marcus's is (released − λ)²/4λ, for the mean relaxation energy λ, where the two are within twofold. A capture is inverted if it releases more than the final charge's relaxation energy. Light's energies are vertical ones, between the level and that band's edge. They're given where they lie in the gap and both charges keep the carrier on the defect, and don't show that it glows. A width is at half height, for a Gaussian. It takes one vibration along the line for all those in the cell, and so is narrower than they would give wherever soft and stiff ones both take part. A cross-section is for direct capture by many phonons alone, into one final structure, and is the coefficient over √(3kT/m), with the density-of-states mass. It leaves out capture through excited or hydrogen-like states, other vibrations, Auger capture and light, so a real one can be far larger. The carrier is taken to be in its band, though many oxides trap holes by themselves. A host's atom between the sites, with an empty site beside it, has sometimes just swung aside by about 1 Å, with its bonds whole. A small v is a vacancy.", "band_gap_eV": {"HSE06": 5.71, "DD-r²SCAN": 6.71, "HISS": 6.65, "r²SCAN": 4.44}, "level_above_valence_band_eV": {"HSE06": 2.19, "DD-r²SCAN": 2.84, "HISS": 2.93, "r²SCAN": 1.46}, "distance_between_the_minima_u½Å": {"HSE06": 1.66, "DD-r²SCAN": 1.67, "HISS": 1.69, "r²SCAN": 1.58}, "longest_move_of_an_atom_Å": {"HSE06": 0.12, "DD-r²SCAN": 0.12, "HISS": 0.12, "r²SCAN": 0.11}, "part_of_each_relaxation_energy_from_ions_beyond_the_cell_eV": 0.29, "states": [{"charge": 0, "net_spin_μB": 1, "structure_in_HSE06": "One N lies on a 4-fold site of O, with 4 Sc at 2.10 to 2.31 Å and 1 O at 2.73 Å.", "relaxation_energy_eV": {"HSE06": 1.13, "DD-r²SCAN": 1.18, "HISS": 1.24, "r²SCAN": 0.99}, "phonon_energy_meV": {"HSE06": 50, "DD-r²SCAN": 51, "HISS": 52, "r²SCAN": 49}, "Huang_Rhys_factor": {"HSE06": 20.0, "DD-r²SCAN": 21.0, "HISS": 22.0, "r²SCAN": 18.0}}, {"charge": -1, "net_spin_μB": 0, "structure_in_HSE06": "One N lies on a 4-fold site of O, with 4 Sc at 2.04 to 2.10 Å.", "relaxation_energy_eV": {"HSE06": 1.19, "DD-r²SCAN": 1.23, "HISS": 1.28, "r²SCAN": 1.08}, "phonon_energy_meV": {"HSE06": 55, "DD-r²SCAN": 55, "HISS": 56, "r²SCAN": 54}, "Huang_Rhys_factor": {"HSE06": 20.0, "DD-r²SCAN": 20.0, "HISS": 21.0, "r²SCAN": 18.0}}], "electron_capture": {"reaction": "N_O(0) + e⁻ → N_O(-1)", "centre": "neutral", "energy_released_eV": {"HSE06": 3.51, "DD-r²SCAN": 3.87, "HISS": 3.72, "r²SCAN": 2.98}, "Marcus's_barrier_eV": {"HSE06": 1.19, "DD-r²SCAN": 1.47, "HISS": 1.2, "r²SCAN": 0.91}, "emitted_light_eV": {"HSE06": 2.32, "DD-r²SCAN": 2.64, "HISS": 2.44, "r²SCAN": 1.89}, "its_width_at_0_K_eV": {"HSE06": 0.63, "DD-r²SCAN": 0.64, "HISS": 0.65, "r²SCAN": 0.6}, "absorbed_light_that_frees_the_carrier_eV": {"HSE06": 4.64, "DD-r²SCAN": 5.05, "HISS": 4.96, "r²SCAN": 3.96}, "direct_multiphonon_cross_section_at_300_K_cm²": {"HSE06": "under 1e-24", "DD-r²SCAN": "under 1e-24", "HISS": "under 1e-24", "r²SCAN": 1.9e-22}, "in_HSE06": {"coupling_eV_per_u½Å": 0.013, "coupling_taken_at": "N_O(-1)", "Sommerfeld_factor_at_300_K": 1.0}}, "hole_capture": {"reaction": "N_O(-1) + h⁺ → N_O(0)", "centre": "attractive", "energy_released_eV": {"HSE06": 2.19, "DD-r²SCAN": 2.84, "HISS": 2.93, "r²SCAN": 1.46}, "barrier_rests_on_an_extended_curve_in": "HSE06 and r²SCAN", "barrier_on_the_curves_eV": {"r²SCAN": 0.07}, "Marcus's_barrier_eV": {"HSE06": 0.23, "DD-r²SCAN": 0.55, "HISS": 0.55, "r²SCAN": 0.04}, "emitted_light_eV": {"HSE06": 1.07, "DD-r²SCAN": 1.66, "HISS": 1.69, "r²SCAN": 0.47}, "its_width_at_0_K_eV": {"HSE06": 0.6, "DD-r²SCAN": 0.62, "HISS": 0.64}, "absorbed_light_that_frees_the_carrier_eV": {"HSE06": 3.39, "DD-r²SCAN": 4.08, "HISS": 4.21, "r²SCAN": 2.54}, "doubts_on_the_cross_section": "An attractive centre often captures much faster through its hydrogen-like states. A value over 6.2e-15 cm² passes what s-wave scattering allows at 300 K, so it only shows that the capture is very fast.", "direct_multiphonon_cross_section_at_300_K_cm²": {"HSE06": 1.7e-16, "DD-r²SCAN": 2.4e-19, "HISS": 3.2e-19, "r²SCAN": 1.4e-14}, "its_range_among_the_hybrids_in_decades": 2.9, "in_HSE06": {"coupling_eV_per_u½Å": 0.016, "coupling_taken_at": "N_O(0)", "Sommerfeld_factor_at_300_K": 13.0, "coefficient_at_300_K_cm³_per_s": 7.4e-10, "cross_section_cm²": {"150 K": 1.8e-16, "450 K": 2.5e-16}, "its_activation_energy_near_300_K_eV": 0.02}}, "agreement_between_methods": {"the_level_lies": {"in the gap's lower half": "HSE06, DD-r²SCAN, HISS and r²SCAN"}, "the_lower_barrier_on_the_curves_is": {"the hole's": "HSE06, DD-r²SCAN, HISS and r²SCAN"}, "the_electron's_capture_is": {"inverted": "HSE06, DD-r²SCAN, HISS and r²SCAN"}, "the_hole's_capture_is": {"inverted": "HSE06, DD-r²SCAN, HISS and r²SCAN"}, "range_of_λ_among_the_hybrids_as_percent_of_its_mean": 8}, "atoms_in_HSE06": {"orbital_that_takes_the_carrier": "By Löwdin's projections at x = 0.5 and one k-point, which can make like atoms differ, it has 64% on N1 (mostly p) and 8% on Sc4 (mostly d), and 1% on the half of the atoms that is furthest from the defect.", "bonds_and_near_distances_that_change_most_Å_from_0_to_-1": ["Sc4–N1 2.311 → 2.102", "Sc3–N1 2.179 → 2.057", "Sc4–O4 2.040 → 2.155", "O3–Sc3 2.113 → 2.215", "Sc1–O2 2.140 → 2.234", "Sc2–N1 2.143 → 2.063"], "columns": "atom | place at x = 0, in Å from the defect's middle | move to x = 1, in Å | moments at x = 0 and 1, in μB | Bader charges likewise", "nearest_atoms": ["N1 | 0.00 0.00 0.00 | -0.04 -0.04 0.10 | 0.71 0.00 | -1.36 -1.80", "Sc1 | -1.63 0.91 -0.98 | 0.09 -0.04 0.05 | 0.01 0.00 | 2.10 2.09", "Sc2 | 1.29 -1.59 -0.63 | -0.07 0.07 0.03 | 0.01 0.00 | 2.11 2.08", "Sc3 | 1.28 0.89 1.52 | -0.07 -0.02 -0.07 | 0.02 0.00 | 2.13 2.10", "Sc4 | -1.24 -1.22 1.52 | 0.06 0.04 -0.06 | 0.07 0.00 | 2.12 2.09", "O1 | -0.05 1.84 -2.02 | 0.01 0.04 -0.05 | 0.04 0.00 | -1.42 -1.43", "O2 | -2.75 2.31 -2.14 | 0.01 0.00 0.00 | 0.00 0.00 | -1.43 -1.44", "O3 | 2.55 1.85 2.91 | 0.00 0.01 0.00 | 0.00 0.00 | -1.43 -1.43", "O4 | -2.28 -2.71 2.44 | -0.02 -0.02 0.01 | 0.01 0.00 | -1.42 -1.43"]}, "curves_in_HSE06": {"columns": "x | Q in u½Å | the cell's energy in eV above its own minimum, of N_O(0) | of N_O(-1). Brackets mark a point that the curve leaves out, as one charge's electrons are changing their state there or before it, and a dash one that wasn't obtained.", "points": ["-1.79 | -2.97 | 2.602 | 6.364", "-1.31 | -2.18 | 1.400 | 4.484", "-0.86 | -1.42 | 0.598 | 2.964", "-0.41 | -0.68 | 0.138 | 1.756", "0.00 | 0.00 | 0.000 | 0.907", "0.25 | 0.41 | 0.052 | 0.520", "0.50 | 0.83 | 0.208 | 0.235", "0.75 | 1.24 | 0.471 | 0.060", "1.00 | 1.66 | 0.841 | 0.000", "1.38 | 2.30 | 1.614 | 0.150", "1.76 | 2.92 | (2.563) | 0.615", "2.14 | 3.54 | – | 1.418", "2.51 | 4.16 | – | 2.622"]}, "host_crystal": {"primitive_cell_Å": ["4.9169 4.9169 4.9169", "4.9169 -4.9169 -4.9169", "-4.9169 4.9169 -4.9169"], "supercell_matrix": [[1, 2, 1], [-2, -1, -1], [-1, 0, 1]], "nearest_image_Å": 13.9, "means_over_directions_in_r²SCAN": {"optical_permittivity": 4.26, "static_permittivity": 15.6, "mean_longitudinal_optical_phonon_meV": 87}, "masses_of_one_band_and_valley_in_HSE06": {"electron": {"density_of_states": 1.1, "harmonic_mean": 1.1}, "hole": {"density_of_states": 6.8, "harmonic_mean": 1.6}}}, "run_times": ["HSE06 relaxation and search for lower electronic states in our DFT code, 3 runs (160 atoms): 26 to 33 s each on one H100.", "HSE06 in our DFT code: both charges' relaxations, the points of both curves, and the searches for lower electronic states (160 atoms): 227 s on one H100.", "HSE06 relaxation of the perfect supercell, and band edges in the primitive cell, in our DFT code (160 atoms): 14 s on one H100.", "HSE06 electron–phonon couplings with the band edges in our DFT code (160 atoms): 162 s on one H100.", "DD-r²SCAN in our DFT code: both charges' relaxations, the points of both curves, and the searches for lower electronic states (160 atoms): 288 s on one H100.", "DD-r²SCAN relaxation of the perfect supercell, and band edges in the primitive cell, in our DFT code (160 atoms): 17 s on one H100.", "HISS in our DFT code: both charges' relaxations, the points of both curves, and the searches for lower electronic states (160 atoms): 309 s on one H100.", "HISS relaxation of the perfect supercell, and band edges in the primitive cell, in our DFT code (160 atoms): 27 s on one H100.", "r²SCAN in our DFT code: both charges' relaxations, the points of both curves, and the searches for lower electronic states (160 atoms): 976 s on 32 vCPUs (AMD EPYC 9755).", "r²SCAN relaxation of the perfect supercell, and band edges in the primitive cell, in our DFT code (160 atoms): 42 s on 32 vCPUs (AMD EPYC)."]}